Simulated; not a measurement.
{"formula": "Cs2ZrI4Br2", "space_group": "C2/m", "property": "relaxed structure and formation energy", "method": {"name": "r²SCAN+rVV10", "program": "our DFT code"}, "notes": ["A learned potential took the relaxation's first steps, and DFT finished it. No distortion of lower symmetry was looked for, except any that an order of spins or orbitals brings, so the crystal may be unstable against one.", "The values with spin–orbit coupling rest on a further run, with no atom moved. All the others leave it out. In our tests on six compounds, our DFT code and VASP differed by 0.01 eV per atom on average in the coupling's effect on the formation energy.", "The hull is built from a list of measured and predicted phases of these elements, in the same method. Most of those were relaxed by a learned potential and then loosely by DFT, which in a few left the potential's cell as it was.", "In our tests the cohesive energies of 22 transition metals missed by 0.4 eV per atom on average, and a compound carries its elements' errors in proportion.", "Our list of phases has no other structure of this formula, so none was compared.", "The gap of a halide in r²SCAN+rVV10 is typically 25 to 35% too narrow, by our tests.", "With spin–orbit coupling a gap in r²SCAN+rVV10 is usually too narrow, so it needn't be nearer the real one than the gap without."], "structure": {"cell": {"a": 13.493, "b": 8.147, "c": 6.642, "beta": 94.91}, "sites": [["Cs", "4i", 0.339, 0, 0.724], ["Zr", "2a", 0, 0, 0], ["I", "8j", 0.0947, 0.2502, 0.7779], ["Br", "4i", 0.1524, 0, 0.2686]], "relaxed_in": "r²SCAN+rVV10", "before_relaxation": {"source": "a calculated one from the Alexandria database", "space_group": "C2/m", "cell": {"a": 13.985, "b": 8.31, "c": 7.018, "beta": 96.03}, "sites": [["Cs", "4i", 0.3355, 0, 0.7315], ["Zr", "2a", 0, 0, 0], ["I", "8j", 0.0904, 0.2471, 0.7884], ["Br", "4i", 0.1501, 0, 0.2599]]}}, "values": {"formation_energy_eV_per_atom": -1.599, "energy_above_hull_meV_per_atom": 24, "cohesive_energy_eV_per_atom": 3.41, "band_gap_eV": 2.25, "gap_is_direct": false, "least_direct_gap_eV": 2.27, "density_g_per_cm3": 4.68, "volume_Å3_per_atom": 40.42, "magnetic_order": "none", "formation_energy_with_spin_orbit_eV_per_atom": -1.588, "band_gap_with_spin_orbit_eV": 2.07, "least_direct_gap_with_spin_orbit_eV": 2.1, "dimensions_of_bonding": 3, "is_polar": false, "nearest_neighbours_Å": {"Zr–Br": 2.6, "Zr–I": 2.88, "Cs–Br": 3.77}, "neighbours": {"Cs": "3 Br (1 at 3.77 and 2 at 4.08 Å) and 8 I (4 at 3.92, 2 at 4.00 and 2 at 4.07 Å) [1 more Br at 4.58 Å]", "Zr": "2 Br at 2.60 Å (180° apart) and 4 I at 2.88 Å [ZrBr₂I₄ octahedron]", "I": "1 Zr at 2.88 Å and 4 Cs (2 at 3.92, 1 at 4.00 and 1 at 4.07 Å)", "Br": "1 Zr at 2.60 Å and 3 Cs (1 at 3.77 and 2 at 4.08 Å)"}, "lowest_mixture_of_other_formulas": [{"formula": "Cs2ZrI6", "space_group": "Fm-3m", "share_of_atoms": 0.667, "formation_energy_eV_per_atom": -1.472, "structure_is_from": "the Materials Project"}, {"formula": "Cs2ZrBr6", "space_group": "Fm-3m", "share_of_atoms": 0.333, "formation_energy_eV_per_atom": -1.925, "structure_is_by_analogy": true}], "energy_above_that_mixture_meV_per_atom": 24}, "notes_on_the_results": {"notes": ["The formation energy is relative to bcc Cs, ω-Zr (lower in r²SCAN+rVV10 than its usual form), solid I₂ and solid Br₂.", "No moments survive from a start with parallel spins.", "The band gap is indirect, from Γ to the zone-boundary point k = (1, 0, −0.5). The least direct gap lies at a point near k = (0.83, 0, 0.4). Here k is in the reciprocal axes of the conventional cell."], "on_the_method": {"known_error": "On compounds with a large volume per atom in our tests, it missed measured formation enthalpies by 0.06 eV per atom and volumes by 1.7% on average. Its competing phases and elements may have used any of our builds. Put on one zero, their energies agreed within 0.13 meV per atom in nine of ten, but about one magnetic run in fifty ended in another state."}}, "run_times": {"relaxation_and_ground_state": ["The learned potential PET-MAD, first guess at the structure, which DFT may not use (9 atoms): 9 s on 4 vCPUs (AMD EPYC).", "Our DFT code, r²SCAN+rVV10 single point, 2 runs (9 atoms): 13 s (24 k-points) and 21 s (30 k-points, spin-polarised) on 4 vCPUs (Intel Xeon).", "Our DFT code, r²SCAN+rVV10 relaxation, 2 runs (9 atoms): 15 s (96 k-points, 2 steps) and 35 s (30 k-points, 8 steps) on 16 vCPUs (Intel Xeon).", "Our DFT code, r²SCAN+rVV10 single point with band energies (9 atoms, 30 k-points, bands at 67 k-points): 8 s on 16 vCPUs (Intel Xeon).", "Our DFT code, r²SCAN+rVV10 single point with band energies, 2 runs (9 atoms, 30 k-points): 20 s (bands at 15 k-points) and 25 s (bands at 32 k-points) on 4 vCPUs (Intel Xeon).", "Our DFT code, r²SCAN+rVV10+SOC single point with band energies, 2 runs (9 atoms, 24 k-points): 10 s (bands at 12 k-points) and 16 s (with a search for the band edges over many further k-points) on 16 vCPUs (Intel Xeon).", "Together these used 28 vCPU-minutes."]}}